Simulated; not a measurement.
{"formula": "AlSiSe3", "space_group": "P-31m", "property": "refractive index and optical absorption", "method": {"name": "r²SCAN+rVV10 by independent particles, moved to HSE06's gap, without excitons, local fields, phonons or spin–orbit coupling", "program": "dft", "known_error": "In our tests on 54 crystals with direct gaps over 1.2 eV, it missed the refractive index measured below the gap by 3% on average, while Abbe numbers were about a quarter too high, and absorption near the edge was often only half the measured."}, "notes": ["Local fields would lower the index and the absorption most for light polarised perpendicular to its layers. In our tests on four layered semiconductors, that index less the one within the layers was 0.2 to 0.6 too high, so a large birefringence may be half the real one, and a small one many times too small or of the wrong sign.", "The onsets share the error of HSE06's gap. In our tests on 150 semiconductors to which it gave 1 to 4 eV, HSE06 missed the measured gap by 0.3 eV on average, and was up to about 1 eV too narrow in ionic ones.", "The remaining notes are on the crystal's structure and ground state.", "The gap in r²SCAN+rVV10 is typically 20 to 30% too narrow, by our tests."], "caution": "Some of these results are doubtful; see the notes after them.", "structure": {"cell": {"a": 6.278, "c": 6.681}, "sites": [["Al", "2c", "1/3", "2/3", 0], ["Si", "2e", 0, 0, 0.1672], ["Se", "6k", 0.3541, 0, 0.2447]], "relaxed_in": "r²SCAN+rVV10", "starting_structure": "a calculated one, made by putting other elements into a structure from the Materials Project or the Crystallography Open Database and relaxing it with the learned potential PET-OMat"}, "values": {"refractive_index_at_long_wavelengths": 2.69, "electronic_permittivity": 7.24, "refractive_index_at_589_nm": 2.89, "refractive_index_at_589_nm_by_polarisation": {"across c": 3.04, "along c": 2.55}, "birefringence_at_long_wavelengths": 0.386, "birefringence_at_589_nm": 0.488, "abbe_number": null, "onset_of_direct_absorption_at_1_per_μm_eV": 2.99, "onset_above_band_gap_eV": 0.48, "onset_of_direct_absorption_at_10_per_μm_eV": 3.32, "direct_absorption_at_589_nm_per_μm": 0, "efficiency_of_an_ideal_solar_cell_0.5_μm_thick_by_direct_absorption_percent": 3.7}, "ground_state": {"method": "r²SCAN+rVV10", "program": "dft", "energy_above_hull_meV_per_atom": 1, "magnetic_order": "none"}, "notes_on_the_results": {"notes": ["Every transition is moved up by 0.40 eV, which makes the least direct gap 2.98 eV, as in HSE06. The band gap in HSE06 is 2.52 eV, and without phonons nothing is absorbed between the two.", "The transition across r²SCAN+rVV10's least direct gap, at Γ, is allowed: its Kane energy 2|p|²/m is 9.45 eV, as a mean over polarisations (14 across c and 0.00 along c). That is summed over the 2 transitions within about 0.03 eV of the lowest.", "The polarisations' onsets lie close together: their spread, from where one reaches 1 per μm to where all do, is 0.07 eV.", "Up to 10 eV, the mean ε₂, smoothed, has peaks of 13 at 5.6 eV and 12 at 6.7 eV.", "The mean index rises by 0.1803 from 656 to 486 nm, for an Abbe number of 10.5, which doesn't count, since with phonons the crystal would absorb some of that light across its indirect gap.", "Sunlight (AM1.5G) offers 6.0 mA/cm² above the band gap of 2.52 eV, of which a film 500 nm thick on a mirror, with no reflection at its front, absorbs 1.9 by direct transitions. With only the radiative loss of a perfect absorber with that gap, a film's efficiency would be 3.7%. With so indirect a gap a real film also absorbs with a phonon's help, as silicon does, and could be far more efficient."]}, "run_times": {"this_property": ["HSE06 single point with band energies (10 atoms, 4×4×4 k-mesh, bands at 3 k-points): 14 s on 16 vCPUs (AMD EPYC 9R45).", "r²SCAN+rVV10 single point with independent-particle optics, 2 runs (10 atoms, 81 k-points): 17 s (1 k-point for the optics, 20 empty bands) and 2.4 min (43 empty bands) on 4 vCPUs (AMD EPYC).", "Together these used 14 vCPU-minutes."]}}